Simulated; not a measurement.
{"formula": "BiCd(BF4)F6", "space_group": "P2_1/c", "property": "relaxed structure and formation energy", "method": {"name": "r²SCAN", "program": "dft", "known_error": "On oxides and halides in our tests, it missed measured formation enthalpies by 0.07 eV per atom and volumes by 1% on average. Its competing phases and elements may have used any of our builds. Put on one zero, their energies agreed within 0.13 meV per atom in nine of ten, but about one magnetic run in fifty ended in another state."}, "notes": ["The values with spin–orbit coupling rest on a further run, with no atom moved. All the others leave it out. In our tests on four compounds of Pb, formation energies lay 0.12 eV per atom below measured enthalpies on average without the coupling, and 0.03 below with it.", "The hull is built from a list of measured and predicted phases of these elements, in the same method. Most of those were relaxed by a learned potential and then loosely by DFT, which in a few left the potential's cell as it was.", "Without spin–orbit coupling, which lowers free atoms of Tl, Pb, Bi and Po, the cohesive energy is too high.", "A label such as F1 counts that element's sites, in the structure's order.", "Our list of phases has no other structure of this formula, so none was compared.", "The gap of a halide in r²SCAN is typically 25 to 35% too narrow, by our tests."], "structure": {"cell": {"a": 8.334, "b": 9.422, "c": 8.983, "beta": 92.9}, "sites": [["Bi", "4e", 0.1661, 0.0652, 0.2692], ["Cd", "4e", 0.3251, 0.0239, 0.7113], ["B", "4e", 0.4383, 0.7277, 0.4962], ["F", "4e", 0.0767, 0.5734, 0.2447], ["F", "4e", 0.1776, 0.0771, 0.0506], ["F", "4e", 0.1595, 0.6434, 0.7669], ["F", "4e", 0.1573, 0.0735, 0.4936], ["F", "4e", 0.179, 0.22, 0.7753], ["F", "4e", 0.3343, 0.6708, 0.0528], ["F", "4e", 0.3502, 0.6387, 0.398], ["F", "4e", 0.4092, 0.0574, 0.3029], ["F", "4e", 0.4409, 0.204, 0.5805], ["F", "4e", 0.4917, 0.1465, 0.8879]], "relaxed_in": "r²SCAN", "before_relaxation": {"source": "a calculated one from the Materials Project", "space_group": "P2_1/c", "cell": {"a": 8.574, "b": 9.62, "c": 9.235, "beta": 94.29}, "sites": [["Bi", "4e", 0.1644, 0.0664, 0.263], ["Cd", "4e", 0.3262, 0.0213, 0.7155], ["B", "4e", 0.441, 0.7309, 0.4958], ["F", "4e", 0.0773, 0.5714, 0.2373], ["F", "4e", 0.1549, 0.0779, 0.0447], ["F", "4e", 0.1569, 0.6422, 0.7629], ["F", "4e", 0.177, 0.0719, 0.487], ["F", "4e", 0.1792, 0.2186, 0.7654], ["F", "4e", 0.3422, 0.6775, 0.0672], ["F", "4e", 0.348, 0.6419, 0.4029], ["F", "4e", 0.4065, 0.0564, 0.2787], ["F", "4e", 0.4581, 0.1907, 0.5873], ["F", "4e", 0.4699, 0.1494, 0.9012]]}}, "values": {"formation_energy_eV_per_atom": -2.459, "energy_above_hull_meV_per_atom": 0, "cohesive_energy_eV_per_atom": 3.87, "band_gap_eV": 3.24, "gap_is_direct": true, "least_direct_gap_eV": 3.24, "density_g_per_cm3": 4.92, "volume_Å3_per_atom": 13.55, "magnetic_order": "none", "formation_energy_with_spin_orbit_eV_per_atom": -2.418, "band_gap_with_spin_orbit_eV": 3.27, "least_direct_gap_with_spin_orbit_eV": 3.27, "dimensions_of_bonding": 3, "is_polar": false, "nearest_neighbours_Å": {"B–F": 1.4, "Bi–F": 1.97, "Cd–F": 2.27}, "neighbours": {"Bi": "6 F (2 at 1.97, 2 at 2.02 and 2 at 2.03 Å) [BiF₆ octahedron, angles 87 to 93°]", "Cd": "8 F at 2.27 to 2.39 Å", "B": "4 F (3 at 1.40 and 1 at 1.41 Å)", "F1, F4, F5 and F8": "1 Bi at 2.02 to 2.03 Å and 1 Cd at 2.30 to 2.39 Å (Bi–F–Cd 139 to 160°)", "F2 and F3": "1 Bi at 1.97 Å", "F6, F7, F9 and F10": "1 B at 1.40 to 1.41 Å and 1 Cd at 2.27 to 2.36 Å (B–F–Cd 143 to 169°)"}, "lowest_mixture_of_other_formulas": [{"formula": "Bi2CdF12", "space_group": "P-1", "share_of_atoms": 0.577, "formation_energy_eV_per_atom": -2.09, "structure_is_by_analogy": true}, {"formula": "Cd(BF4)2", "space_group": "Pbca", "share_of_atoms": 0.423, "formation_energy_eV_per_atom": -2.943, "structure_is_from": "the Materials Project"}], "energy_above_that_mixture_meV_per_atom": -8}, "notes_on_the_results": {"notes": ["DFT reaches this structure both by itself and after a learned potential has taken the relaxation's first steps. No distortion of lower symmetry was looked for, except any that an order of spins or orbitals brings, so the crystal may be unstable against one.", "Through its 6 F, Bi shares corners with 4 Cd. Through its 8 F, Cd shares corners with 4 Bi and 4 B. Through its 4 F, B shares corners with 4 Cd.", "The formation energy is relative to rhombohedral Bi, hcp Cd, α-rhombohedral B and F₂ molecules.", "The relaxed crystal is itself among the listed phases, one from the Materials Project, and the Materials Project or the COD lists a sample in its space group.", "No moments survive from a start with parallel spins.", "The band gap is direct, at Γ. The valence bands are as high at the zone-boundary point k = (0.5, 0, 0), to within 0.01 eV. Here k is in the reciprocal axes of the conventional cell."]}, "run_times": {"relaxation_and_ground_state": ["The learned potential PET-MAD, first guess at the structure, which DFT may not use (52 atoms): 14 s on 4 vCPUs (Intel Xeon).", "r²SCAN single point, 3 runs (52 atoms): from 16 s (16 k-points, spin-polarised) to 20 s (60 k-points) on 16 vCPUs (AMD EPYC), summing to 52 s.", "r²SCAN single point (52 atoms, 12 k-points): 26 s on 4 vCPUs (AMD EPYC).", "r²SCAN relaxation, 2 runs (52 atoms): 19 s (16 k-points, 5 steps) and 21 s (8 k-points, 7 steps) on 16 vCPUs (AMD EPYC).", "r²SCAN single point with band energies, 2 runs (52 atoms, 16 k-points): 22 s (bands at 26 k-points) and 36 s (bands at 68 k-points) on 16 vCPUs (AMD EPYC).", "r²SCAN+SOC single point with band energies (52 atoms, 12 k-points, bands at 12 k-points): 43 s on 16 vCPUs (AMD EPYC).", "Together these used 54 vCPU-minutes."]}}